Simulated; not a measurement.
{"formula": "Ni2Sc2O7", "space_group": "Fd-3m", "property": "point defect", "of": {"defect": "N on O's site", "site": ["O", "48f", 0.335, 0.125, 0.125]}, "method": {"name": "r²SCAN supercell at one k-point, searched from several starting structures in PBEsol, relaxed in VASP, given its energies by single points in our DFT code, corrected for its size, and set against HSE06's band edges", "program": "VASP 6.6.1 for the supercells' structures, with our DFT code for their energies, our DFT code for the band edges and the permittivity, our DFT code for the search for higher spins, and pydefect 0.10.1 for the correction", "known_error": "Twenty-four acceptors' levels were 0.26 eV from measured ones on average, and mostly too deep; formation energies were 0.5 eV off for Schottky and Frenkel pairs, nearly all in halides, and a like calculation of neutral oxygen vacancies was 0.8 eV off. All those tests but the oxygen vacancies' had VASP's energies for the supercells, and not our DFT code's. For those energies the cells weren't relaxed again in our DFT code, which would usually change the energies only slightly."}, "caution": "Some of these results are doubtful; see the notes after them.", "values": {"host_band_gap_eV": 2.0, "stable_charges": null, "transition_levels": [{"charges": "+3/+2", "above_valence_band_eV": null, "below_conduction_band_eV": null}, {"charges": "+2/+1", "above_valence_band_eV": null, "below_conduction_band_eV": null}, {"charges": "+1/0", "above_valence_band_eV": null, "below_conduction_band_eV": null}, {"charges": "0/-1", "above_valence_band_eV": 1.96, "below_conduction_band_eV": 0.04}], "formation_energy_with_fermi_level_at_valence_band_top_eV": {"+3": null, "+2": null, "+1": null, "0": 4.6, "-1": 6.56}, "formation_energy_with_fermi_level_in_mid_gap_eV": null, "growth_for_these_energies": {"chemical_potentials_from_elements_at_0_K_eV": {"N": -1.03, "O": -0.34}, "in_equilibrium_with": ["N₂ gas at 1000 K and 1 bar", "solid Sc₂O₃ from the Materials Project", "solid Ni₃O₄ (structure by analogy)"]}, "unpaired_electrons": {"+3": null, "+2": null, "+1": null, "0": 1, "-1": null}}, "structure": {"origin_choice": 2, "cell": {"a": 9.449}, "sites": [["Ni", "16c", 0, 0, 0], ["Sc", "16d", 0.5, 0.5, 0.5], ["O", "8b", 0.375, 0.375, 0.375], ["O", "48f", 0.335, 0.125, 0.125]], "relaxed_in": "r²SCAN", "starting_structure": "a guess, made by putting other elements into another crystal's structure, and relaxing or resizing it with learned potentials"}, "ground_state": {"method": "r²SCAN", "program": "our DFT code", "energy_above_hull_meV_per_atom": 0, "magnetic_order": "none"}, "notes_on_the_results": {"notes": ["Charges from +3 to −1 were calculated, in a supercell of 88 atoms whose images lie 9.4 Å apart. There, at one mean-value k-point, away from Γ, VASP relaxed 20 defect structures with PBEsol, and then, with r²SCAN, the best at each charge that the defect held. A relaxation stops, often at its first step in the second functional, once it is predicted to gain under 4 meV more in the first or 8 meV in the second, and that gain is counted. One that runs out of steps may have up to 50 meV left. The size correction (after Kumagai and Oba) uses a static permittivity of 22. Of two sites it is on the one that is lowest at a charge of −1, by 1.34 eV in PBEsol. Its other charges were started only there, and on another site its levels may differ.", "Aligned by the mean electrostatic potential, HSE06's valence-band top lies 0.70 eV below r²SCAN's, and its conduction-band bottom 0.39 eV above r²SCAN's, whose gap is 0.91 eV with the supercell's settings. Unless it is said below, a deep level stays put while those edges move, so its depth changes by that edge's shift.", "The formation energies and levels are from single points in our DFT code with r²SCAN, at the same k-point, on the structures that VASP relaxed: the perfect cell's and the defect's at charges of +3, +2, +1, 0 and −1. The elements' energies are our DFT code's too, as the chemical potentials are. The structures, the spins and the orbitals that decide which states count are VASP's. So are r²SCAN's own gap and band edges above.", "At a charge of −1, it has 2 Ni at 1.82 Å and 2 Sc at 2.31 Å, where O had 2 Ni at 1.85 Å and 2 Sc at 2.29 Å. At a charge of 0, with one unpaired electron and 71% of the atoms' spin on one N, it has 2 Ni at 1.82 Å and 2 Sc at 2.45 Å, where O had 2 Ni at 1.85 Å and 2 Sc at 2.29 Å. At a charge of +1, with two unpaired electrons and 58% of the atoms' spin on one Ni and one N, it has 1 O at 1.27 Å and 2 Ni at 1.79 to 1.88 Å, where O had 2 Ni at 1.85 Å and 2 Sc at 2.29 Å (of which 2 Sc are now 2.64 to 2.90 Å away), and lies 0.3 Å off the site, and one O atom has moved 1.3 Å towards the defect's site. At a charge of +2, with one unpaired electron and 68% of the atoms' spin on one N and one O, it has 1 O at 1.28 Å and 2 Ni at 1.79 to 1.88 Å, where O had 2 Ni at 1.85 Å and 2 Sc at 2.29 Å (of which 2 Sc are now 2.63 to 2.87 Å away), and lies 0.3 Å off the site, and one O atom has moved 1.2 Å towards the defect's site. At a charge of +3, it has 1 O at 1.22 Å and 2 Ni at 1.78 to 1.84 Å, where O had 2 Ni at 1.85 Å and 2 Sc at 2.29 Å (of which 2 Sc are now 2.95 to 3.00 Å away), and lies 0.5 Å off the site, and one O atom has moved 1.4 Å towards the defect's site.", "By these energies the crystal can't form from O₂ at 1000 K and 1 bar (−1.10 eV for O), so the growth that needs the least of that gas is taken, whether or not it is the best.", "Where a closed shell's last filled and first empty orbitals lay close in energy and were at least partly localised, our DFT code relaxed it in r²SCAN both without spin and as a triplet. For the charge of +1, where they lay 0.38 eV apart, the triplet was then relaxed in VASP too, and there it lies 0.16 eV lower than the closed shell, and so takes its place. For the charge of −1, where they lay 0.40 eV apart, the triplet puts an electron into the conduction band, and so isn't counted as a state of the defect; its total energy is 0.04 eV higher than the closed shell's. With the true, wider gap the defect might hold such a triplet, so the spin at −1 is unsure in r²SCAN. No state with opposed spins and no net moment was sought.", "The level (0/−1) lies inside r²SCAN's own conduction band, and would leave the gap if it moved with that edge to HSE06's. The level (0/−1) lies so near the conduction-band bottom that the charge −1 may not be stable. The charge +1 came out stable by no more than this method's error, so it may not be stable at all. Each charge's spin was chosen at a k-point that splits degenerate levels, and in PBEsol unless another came close there or a triplet was run as above, so a higher one may be the true one. Only the nearest neighbours are listed, so longer bonds may be left out. The host's Ni may turn high-spin beside a defect, which wasn't sought, so lower states may have been missed.", "With two or more holes, this defect may have a lower structure than the search found, since the atoms around it can then bond or move in more ways than were tried. So the values that this is likeliest to change aren't given, and the others are for the structures that were found.", "The remaining notes are on the crystal's structure and ground state.", "At its size, the gap in r²SCAN is typically 20 to 40% too narrow, by our tests, and can be under half the real one."]}, "run_times": {"this_property": ["Our DFT code, r²SCAN single point (22 atoms, 4×4×4 k-mesh): 8 s on 4 vCPUs (Intel Xeon).", "Our DFT code, HSE06 single point (22 atoms, 4×4×4 k-mesh): 49 s on 16 vCPUs (Intel Xeon).", "Our DFT code, r²SCAN single point with band energies (22 atoms, 5×5×5 k-mesh, bands at 4 k-points): 10 s on 4 vCPUs (Intel Xeon).", "Our DFT code, r²SCAN DFPT Γ-point phonons, permittivity and Born charges with their ground state (22 atoms, 5×5×5 k-mesh, further k-points of its own for the field's response): 97 s on 16 vCPUs (Intel Xeon).", "pydefect, finite-size charge corrections, 24 runs: 2 to 3 s each on 4 vCPUs, summing to 51 s.", "Our DFT code, r²SCAN relaxation of a supercell's atoms, to compare its spins, 4 runs (88 atoms, 1 k-point): from 68 s (3 steps) to 14 min (spin-polarised, 6 steps) on 4 vCPUs (Intel Xeon), summing to 22 min.", "Our DFT code, r²SCAN single point, 6 runs (88 atoms, 1 k-point): from 25 s (charged cell) to 65 s (spin-polarised, charged cell) on 4 vCPUs (Intel Xeon), summing to 4.8 min.", "Its runs, timed or not, include those on the perfect crystal, and any on an element, but not those behind its hull of competing phases."]}}